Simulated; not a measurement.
{"formula": "C10H4CuN5O2", "space_group": "P-1", "property": "spin–orbit splittings at the band edges", "method": {"name": "r²SCAN with spin–orbit coupling", "program": "dft", "known_error": "In our tests on 11 semiconductors with no atom heavier than tellurium, r²SCAN's split-off energies were typically 5% under the measured ones (in Carrier and Wei, arXiv:cond-mat/0403409), while its gaps are usually too narrow, and its spin splittings have had only one test against measurement (Sakano et al., arXiv:1205.3005)."}, "notes": ["The bands, and so the gap, were made self-consistent with spin–orbit coupling, with no atom moved.", "The crystal has an inversion, which with time reversal keeps every level twofold, so no band's spins are split.", "Coordinates of k are in the reciprocal axes of the conventional cell.", "The remaining notes are on the crystal's structure and ground state.", "r²SCAN+rVV10 puts Cu's and Ag's filled d levels too high, so such a compound's gap is typically 0.6 to 1.1 eV too narrow, and can close."], "values": {"r²SCAN_gap_without_the_coupling_eV": 1.01, "r²SCAN_gap_with_the_coupling_eV": 1.01, "valence_top_at": "zone-boundary point k = (0, 0, 0.5)", "conduction_bottom_at": "zone-boundary point k = (0, 0.5, 0.5)", "valence_spin_splitting_meV": 0, "valence_spin_splitting_coefficient_α_eV_Å": 0, "conduction_spin_splitting_meV": 0, "conduction_spin_splitting_coefficient_α_eV_Å": 0}, "structure": {"cell": {"a": 7.241, "b": 8.039, "c": 8.977, "alpha": 86.83, "beta": 74.94, "gamma": 90.03}, "sites": [["Cu", "2i", 0.1663, 0.1861, 0.1487], ["C", "2i", 0.1428, 0.3293, 0.5976], ["C", "2i", 0.2115, 0.8145, 0.596], ["C", "2i", 0.2369, 0.1625, 0.8066], ["C", "2i", 0.2689, 0.5571, 0.051], ["C", "2i", 0.2814, 0.2294, 0.6554], ["C", "2i", 0.2911, 0.7319, 0.0071], ["C", "2i", 0.3397, 0.9474, 0.3489], ["C", "2i", 0.3687, 0.8344, 0.4652], ["C", "2i", 0.4278, 0.3593, 0.4157], ["C", "2i", 0.4553, 0.2404, 0.5438], ["O", "2i", 0.0271, 0.6527, 0.3409], ["O", "2i", 0.4493, 0.5893, 0.6968], ["N", "2i", 0.0757, 0.8124, 0.699], ["N", "2i", 0.194, 0.1191, 0.9371], ["N", "2i", 0.239, 0.4026, 0.4553], ["N", "2i", 0.2476, 0.418, 0.0906], ["N", "2i", 0.3085, 0.0442, 0.2578], ["H", "2i", 0.1755, 0.4871, 0.3951], ["H", "2i", 0.2119, 0.8016, 0.1034], ["H", "2i", 0.2348, 0.7591, 0.9071], ["H", "2i", 0.4423, 0.7677, -0.0233]], "relaxed_in": "r²SCAN+rVV10", "starting_structure": "a measured one from the Crystallography Open Database"}, "ground_state": {"method": "r²SCAN+rVV10", "program": "dft", "energy_above_hull_meV_per_atom": 298, "magnetic_order": "none"}, "notes_on_the_results": {"notes": ["Without the coupling, neither edge is a threefold level that lies clear of the other bands, so no split-off energy is given.", "The remaining notes are on the crystal's structure and ground state.", "Its volume ends 6% smaller than in the measured structure from which it began. The calculation leaves out thermal and zero-point expansion."]}, "run_times": {"this_property": ["r²SCAN single point, 2 runs (44 atoms): 12 s (24 k-points) and 19 s (80 k-points) on 16 vCPUs (AMD EPYC).", "r²SCAN single point with band energies, 2 runs (44 atoms, 24 k-points): 12 s (bands at 30 k-points) and 26 s (bands at 106 k-points) on 16 vCPUs (AMD EPYC).", "r²SCAN+SOC single point with band energies (44 atoms, 24 k-points, with a search for the band edges over many further k-points): 38 s on 16 vCPUs (AMD EPYC).", "Together these used 29 vCPU-minutes."]}}